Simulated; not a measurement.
{"formula": "ZnSb2O6", "space_group": "P4_2/mnm", "property": "relaxed structure and ground state", "method": {"name": "vdW-DF3-opt2", "program": "VASP 6.6.1", "in_general": "The crystal is relaxed with density functional theory in VASP, a plane-wave PAW code, using vdW-DF3-opt2, a nonlocal van der Waals functional, with spin. DFT starts from a learned potential's guess (PET-MAD or PET-OMat) where that lies near the starting structure, and from the starting structure too where the guess goes far. A few collinear magnetic orders are tried wherever a moment survives, and the relaxation keeps the starting symmetry unless such an order lowers it. All this is at 0 K, for perfectly ordered crystals, without zero-point energy, spin–orbit coupling or a Hubbard U. VASP gives the energies, forces and stresses, and our own optimiser moves the atoms and the cell, with the stress corrected for the finite cutoff."}, "values": {"volume_Å3_per_atom": 11.58, "density_g_per_cm3": 6.45, "formation_energy_eV_per_atom": -1.536, "band_gap_eV": 0.69, "least_direct_gap_eV": 0.69, "magnetic_order": "none"}, "structure": {"cell": {"a": 4.711, "c": 9.397}, "sites": [["Zn", "2a", 0, 0, 0], ["Sb", "4e", 0, 0, 0.3324], ["O", "4f", 0.31, 0.31, 0], ["O", "8j", 0.302, 0.302, 0.328]], "relaxed_in": "vdW-DF3-opt2", "starting_structure": "a measured one from the Crystallography Open Database", "before_relaxation": {"space_group": "P4_2/mnm", "cell": {"a": 4.664, "c": 9.263}, "sites": [["Zn", "2a", 0, 0, 0], ["Sb", "4e", 0, 0, 0.3322], ["O", "4f", 0.315, 0.315, 0], ["O", "8j", 0.304, 0.304, 0.325]]}}, "measured": ["Measured at an unlisted temperature: a = 4.664 Å and c = 9.263 Å (Ercit et al., The Canadian Mineralogist, 2002; COD 9004697). The relaxed volume is 3.5% larger. In the measured cell, the relaxed fractional coordinates put every atom within 0.04 Å of its measured place."], "notes_on_the_results": {"notes": ["Relaxed ZnSb₂O₆: space group P4_2/mnm, 18 atoms in the primitive cell, 11.58 Å³ per atom, 6.45 g/cm³", "Neighbours: Zn has 6 O (2 at 2.07 and 4 at 2.09 Å) [ZnO₆ octahedron, angles 78 to 102°]. Sb has 6 O (2 at 2.00, 2 at 2.01 and 2 at 2.02 Å) [SbO₆ octahedron, angles 78 to 100°]. O1 has 2 Sb at 2.02 Å and 1 Zn at 2.07 Å. O2 has 2 Sb at 2.00 and 2.01 Å and 1 Zn at 2.09 Å. The shortest Zn–Sb distance is 3.12 Å and Sb–Sb 3.15 Å.", "Formation energy: −1.536 eV per atom, from hcp Zn (space group P6_3/mmc), rhombohedral Sb (space group R-3m) and O₂ molecules.", "Magnetism: no moments survive from a start with parallel spins.", "Band gap (vdW-DF3-opt2): 0.69 eV, direct, at Γ."]}, "run_times": {"this_calculation": ["VASP, vdW-DF3-opt2 single point, 3 runs (18 atoms): from 64 s (32 k-points, spin-polarised, light settings) to 98 s (128 k-points) on 32 vCPUs, summing to 4.1 min.", "The learned potential PET-OMat, finite-difference Hessian to precondition DFT's relaxation (18 atoms): 9 s on 4 vCPUs (Intel Xeon).", "VASP, vdW-DF3-opt2 relaxation (18 atoms, 75 k-points, 4 steps): 3.4 min on 32 vCPUs (Intel Xeon).", "VASP, vdW-DF3-opt2 single point with band energies (18 atoms, 100 k-points, bands at 87 k-points): 3.8 min on 32 vCPUs (AMD EPYC).", "Together these used 6.0 vCPU-hours."]}}